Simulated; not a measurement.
{"formula": "YWN3", "space_group": "C2/c", "property": "point defect", "of": {"defect": "W vacancy"}, "method": {"name": "HSE06 supercell at one k-point, with the atoms held where r²SCAN left them after a search in PBEsol, and corrected for its size", "program": "VASP 6.6.1, with our DFT code for the band gap and the permittivities, and pydefect 0.10.1 for the correction", "known_error": "This sort of defect wasn't checked systematically, but donors' levels deeper than 0.1 eV were 0.3 eV from measured ones on average, and anion vacancies' 0.5 eV."}, "notes": ["Charges from +4 to −6 were calculated, in a supercell of 60 atoms whose images lie 9.5 Å apart. There, at one mean-value k-point, away from Γ, VASP relaxed 86 defect structures with PBEsol, and then, with r²SCAN, the best at each charge that the defect held. A relaxation stops, often at its first step in the second functional, once it is predicted to gain under 4 meV more in the first or 8 meV in the second, and that gain is counted. One that runs out of steps may have up to 50 meV left. The size correction (after Kumagai and Oba) uses a static permittivity of 13.3 to 17.0 by axis.", "At a charge of −4 or above, the vacancy's holes can bond the anions around it in many ways. So further starting structures brought those anions together, or moved one towards the empty site. The most promising new structures, if any, were also relaxed in r²SCAN, and count where it finds them clearly lower. A still lower one isn't ruled out.", "Each charge's spin was chosen at a k-point that splits degenerate levels, and in PBEsol unless another came close there, so a higher one may be the true one. Only the nearest neighbours are listed, so longer bonds may be left out.", "The remaining notes are on the crystal's structure and ground state.", "The gap in r²SCAN is typically 20 to 30% too narrow, by our tests."], "caution": "Some of these results are doubtful; see the notes after them.", "values": {"host_band_gap_eV": 3.38, "stable_charges": [3, 2, 0, -1, -2], "further_charges_may_be_stable": true, "transition_levels": [{"charges": "+3/+2", "above_valence_band_eV": 0.67, "below_conduction_band_eV": 2.7}, {"charges": "+2/0", "above_valence_band_eV": 1.58, "below_conduction_band_eV": 1.79}, {"charges": "0/-1", "above_valence_band_eV": 2.7, "below_conduction_band_eV": 0.68}, {"charges": "-1/-2", "above_valence_band_eV": 2.94, "below_conduction_band_eV": 0.44}]}, "structure": {"cell": {"a": 10.997, "b": 9.484, "c": 6.237, "beta": 111.24}, "sites": [["Y", "4e", 0, 0.0893, 0.25], ["Y", "4e", 0, 0.7059, 0.25], ["W", "8f", 0.2091, 0.4093, 0.2321], ["N", "8f", 0.1112, 0.1097, 0.6535], ["N", "8f", 0.133, 0.2417, 0.154], ["N", "8f", 0.143, 0.5011, 0.4436]], "relaxed_in": "r²SCAN", "starting_structure": "a calculated one from the Materials Project"}, "ground_state": {"method": "r²SCAN", "program": "our DFT code", "energy_above_hull_meV_per_atom": 14, "magnetic_order": "none"}, "notes_on_the_results": {"notes": ["VASP then ran HSE06 on eleven of the defect's structures and on the perfect cell, with the atoms held. Those are the states that were stable in r²SCAN or might become so, and the hybrid hasn't tested any other charge. The valence-band top is the perfect cell's highest level, moved by r²SCAN's step from its k-point to the true top, and the gap of 3.4 eV is HSE06's by our DFT code. These values leave out spin–orbit coupling, which narrows the ground state's gap by 0.02 eV.", "As the Fermi level rises through the gap, the defect's charge goes from +3 to +2, then 0, then −1, then −2. (+3/+2) lies 0.67 eV above the valence-band top and 2.70 eV below the conduction-band bottom. (+2/0) lies 1.58 eV above the valence-band top and 1.79 eV below the conduction-band bottom. It takes more than one electron at once (negative U), and there the charge +1 lies 0.20 eV higher. (0/−1) lies 2.70 eV above the valence-band top and 0.68 eV below the conduction-band bottom. (−1/−2) lies 2.94 eV above the valence-band top and 0.44 eV below the conduction-band bottom.", "Counting from the valence-band top, the study from r²SCAN's energies, in the same gap, has (+3/+2) at 0.54 eV; (+2/0) at 1.55 eV; (0/−1) at 2.53 eV; (−1/−2) at 2.83 eV; (−2/−3) at 3.34 eV.", "At a charge of −2, with two unpaired electrons and 68% of the atoms' spin on two N, one N atom nearby moves 2.2 Å, and then has 1 N at 1.26 Å. At a charge of −1, with one unpaired electron and 77% of the atoms' spin on two N, one N atom nearby moves 1.9 Å, and then has 1 N at 1.20 Å. At a charge of 0, one N atom nearby moves 1.1 Å, and then has 1 N at 1.12 Å, while one other N atom moves 0.9 Å. At a charge of +2, one N atom nearby moves 2.2 Å, into the empty site, and then has 2 N at 1.16 to 1.21 Å. At a charge of +3, with one unpaired electron and 59% of the atoms' spin on two N, one N atom nearby moves 2.7 Å, into the empty site, and then has 2 N at 1.32 to 1.39 Å, while 2 other N atoms move 2.5 Å, and 4 atoms have between them formed 3 N–N bonds of 1.29 to 1.39 Å.", "At a charge of 0, HSE06 leaves a force of 2.9 eV/Å, net of any in the perfect cell, on an atom, so that state might gain up to some tenths of an eV by relaxing.", "The study in r²SCAN has these doubts, which the hybrid hasn't tested. With the Fermi level at the conduction-band bottom, Y on W's site and a distant vacancy of Y together cost 2.6 eV less, so there this vacancy may turn into such a pair.", "The charge −1 is stable by only 0.12 eV, which is within this method's error, so it may not be stable at all. HSE06 often makes so wide a gap too narrow, by a few tenths of an eV or, in the widest, by over 2 eV, so levels may lie further from one edge or both than is given, and one just inside the true gap may be missed.", "The remaining notes are on the crystal's structure and ground state.", "The crystal lies 14 meV per atom above another structure of this formula, one from our own calculations in space group Pnma."]}, "run_times": {"this_property": ["Our DFT code, r²SCAN single point (20 atoms, 36 k-points): 11 s on 4 vCPUs (Intel Xeon 6975P-C).", "Our DFT code, HSE06 single point with band energies (20 atoms, 36 k-points, bands at 7 k-points): 3.3 min on 16 vCPUs (AMD EPYC).", "Our DFT code, r²SCAN single point with band energies (20 atoms, 75 k-points, bands at 4 k-points): 19 s on 4 vCPUs (Intel Xeon Platinum 8488C).", "Our DFT code, r²SCAN DFPT Γ-point phonons, permittivity and Born charges with their ground state (20 atoms, 48 k-points, further k-points of its own for the field's response): 5 s on one H100 GPU.", "pydefect, finite-size charge corrections, 108 runs: 2 to 5 s each on 4 vCPUs, summing to 4.3 min.", "Its runs, timed or not, include those on the perfect crystal, and the semilocal search for the defect's structures."]}}